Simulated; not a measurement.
{"formula": "BaPdAuBi2", "space_group": "P2_1/m", "property": "Bader charges", "method": {"name": "r²SCAN+rVV10, with Bader's analysis of the density", "program": "our DFT code", "known_error": "In our tests on over 100 crystals, our DFT code's and VASP's mean charges of an element differed by 0.01 e in the median, and by about 0.3 e at most, in perchlorates, where our DFT code's match a calculation with all the electrons."}, "notes": ["Sites are numbered by element in the order of the structure's list, and are given only where an element's atoms differ by 0.05 e or more.", "A Bader charge is not an oxidation state: in a salt it's usually smaller, and in an alloy it also counts how the atoms share the space.", "Our own script averages the atoms' charges, and gives any maximum of the density on a bond between two like atoms of a non-metal or metalloid to those atoms.", "Electrons between the atoms, as in an electride, count as an atom's unless the density has a maximum there.", "The values leave out spin–orbit coupling."], "structure": {"cell": {"a": 4.949, "b": 4.832, "c": 11.431, "beta": 91.31}, "sites": [["Ba", "2e", 0.2332, 0.25, 0.2371], ["Pd", "2e", 0.8166, 0.25, 0.0025], ["Au", "2e", 0.2538, 0.25, 0.6458], ["Bi", "2e", 0.2989, 0.25, 0.8901], ["Bi", "2e", 0.7487, 0.25, 0.5019]], "relaxed_in": "r²SCAN+rVV10", "starting_structure": "a calculated one, made by putting other elements into a structure from the Materials Project or the Crystallography Open Database and relaxing it with the learned potential PET-OMat"}, "values": {"mean_charges_e": {"Ba": 1.32, "Pd": -0.56, "Au": -0.86, "Bi": 0.05}, "charges_of_unlike_sites_e": {"Bi1": 0.03, "Bi2": 0.08}, "mean_basin_volumes_Å3": {"Ba": 27.7, "Pd": 22.6, "Au": 28.7, "Bi": 28.8}}, "ground_state": {"method": "r²SCAN+rVV10", "program": "our DFT code", "energy_above_hull_meV_per_atom": 39, "magnetic_order": "none"}, "run_times": {"this_property": ["Our DFT code, r²SCAN+rVV10 single point with Bader charges (10 atoms, 294 k-points): 18 s on 16 vCPUs (AMD EPYC)."]}}